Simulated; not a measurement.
{"formula": "C16H22Cl2N2O6PdS2", "space_group": "P-1", "property": "orbital make-up of the electronic states", "method": {"name": "r²SCAN+rVV10, with Löwdin's projections of the states", "program": "our DFT code", "known_error": "In our tests on 61 crystals, our DFT code and VASP agreed within 0.05 eV on a centre and 1 point on a share nine times in ten, but another choice of orbitals often changes a share by 10 to 60% of itself, and typically moves a centre by 0.1 eV, or by 0.3 for an early metal's d and 0.7 for a metal's p."}, "notes": ["Our DFT code projects the states on free atoms' orbitals, made orthogonal by Löwdin's method, and our own script averages over energy, so counts and shares are approximate.", "A shell's centre is the mean energy of the middle 80% of its filled states, over all its element's atoms, and its marks are the means around their 10% and 90% points. Its count includes its share of the bonds, so a formally empty shell has one too.", "What a shell has below the lowest energy that is counted, as in the 2s bands of N, O and F, is left out, so its count can be short.", "Energies are from the valence-band top, and states are counted down to −12 eV. A shell may have gaps between its marks, so its centre is a mean and needn't be a level. Weight in a distant band can pull a mark far out, and the centre too.", "The shares of the highest filled and the lowest empty state are means over any states that are degenerate with them. Those within 0.3 eV can differ, since a flatter band nearby can outweigh that state.", "The rest of the states lies in shells that aren't named, such as most elements' outer s, or in no orbital, as between the atoms. Most metals' empty p shells aren't projected on, so their neighbours' counts and shares take in part of that weight.", "The remaining notes are on the crystal's structure and ground state.", "In a crystal of molecules, the gap in r²SCAN+rVV10 was typically 35 to 45% narrower than by G₀W₀ in our tests."], "structure": {"cell": {"a": 4.607, "b": 9.832, "c": 12.41, "alpha": 105.46, "beta": 94.81, "gamma": 92.29}, "sites": [["N", "2i", 0.1899, 0.9955, 0.8582], ["H", "2i", 0.1003, 0.1647, 0.2401], ["H", "2i", 0.0932, 0.7462, 0.394], ["H", "2i", 0.2985, 0.6351, 0.7284], ["H", "2i", 0.27, 0.8321, 0.227], ["H", "2i", 0.3548, 0.553, 0.8941], ["H", "2i", 0.3249, 0.531, 0.5866], ["H", "2i", 0.384, 0.3732, 0.8982], ["H", "2i", 0.3061, 0.53, 0.1303], ["H", "2i", 0.3544, 0.4247, 0.3162], ["H", "2i", 0.4769, 0.9896, 0.4128], ["H", "2i", 0.4993, 0.154, 0.9438], ["Pd", "1a", 0, 0, 0], ["C", "2i", 0.0591, 0.8101, 0.5535], ["C", "2i", 0.0813, 0.9082, 0.7595], ["C", "2i", 0.1947, 0.9106, 0.6598], ["C", "2i", 0.4102, 0.5513, 0.6743], ["C", "2i", 0.4565, 0.4545, 0.8596], ["C", "2i", 0.42, 0.0859, 0.8621], ["C", "2i", 0.43, 0.0053, 0.6632], ["C", "2i", 0.4548, 0.9068, 0.2339], ["O", "2i", 0.0101, 0.3692, 0.7079], ["O", "2i", 0.1366, 0.2777, 0.4474], ["O", "2i", 0.1738, 0.8268, 0.4639], ["S", "2i", 0.3428, 0.3912, 0.7128], ["Cl", "2i", 0.0283, 0.2447, 0.0479]], "relaxed_in": "r²SCAN+rVV10", "starting_structure": "a measured one from the Crystallography Open Database"}, "values": {"filled_shells": {"N 2p": {"electrons_per_atom": 3.3, "centre_eV": -5.14, "lower_mark_eV": -9.0, "upper_mark_eV": -2.1}, "H 1s": {"electrons_per_atom": 0.6, "centre_eV": -5.56, "lower_mark_eV": -9.5, "upper_mark_eV": -3.3}, "Pd 4d": {"electrons_per_atom": 8.7, "centre_eV": -1.62, "lower_mark_eV": -4.6, "upper_mark_eV": -0.2}, "C 2p": {"electrons_per_atom": 2.8, "centre_eV": -5.09, "lower_mark_eV": -9.1, "upper_mark_eV": -1.8}, "O 2p": {"electrons_per_atom": 4.7, "centre_eV": -3.35, "lower_mark_eV": -7.4, "upper_mark_eV": -0.7}, "S 3p": {"electrons_per_atom": 2.7, "centre_eV": -4.14, "lower_mark_eV": -6.3, "upper_mark_eV": -0.2}, "Cl 3p": {"electrons_per_atom": 5.5, "centre_eV": -1.65, "lower_mark_eV": -3.6, "upper_mark_eV": -0.3}}, "shares_within_0.3_eV_of_the_valence_band_top_percent": {"O 2p": 27, "Pd 4d": 22, "Cl 3p": 20, "S 3p": 15, "C 2p": 7, "H 1s": 2, "the rest": 7}, "shares_within_0.3_eV_of_the_conduction_band_bottom_percent": {"Pd 4d": 31, "C 2p": 23, "Cl 3p": 19, "N 2p": 14, "O 2p": 2, "H 1s": 1, "the rest": 10}, "shares_of_the_highest_filled_state_percent": {"O 2p": 27, "S 3p": 19, "Cl 3p": 18, "Pd 4d": 16, "C 2p": 10, "H 1s": 2, "the rest": 7}, "shares_of_the_lowest_empty_state_percent": {"Pd 4d": 43, "Cl 3p": 25, "N 2p": 13, "C 2p": 4, "H 1s": 3, "the rest": 12}}, "ground_state": {"method": "r²SCAN+rVV10", "program": "our DFT code", "energy_above_hull_meV_per_atom": 232, "magnetic_order": "none"}, "notes_on_the_results": {"notes": ["The remaining notes are on the crystal's structure and ground state.", "Its volume ends 8% smaller than in the measured structure from which it began. The calculation leaves out thermal and zero-point expansion."]}, "run_times": {"this_property": ["Our DFT code, r²SCAN+rVV10 single point with density of states (51 atoms, 54 k-points, 360-point k-mesh for the density of states): 98 s on 16 vCPUs (AMD EPYC)."]}}